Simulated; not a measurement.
{"film": "amorphous In–Zn oxide (In:Zn = 1:3)", "defect": "one added H", "method": "Plane-wave PAW DFT in VASP 6.6.1, with the potentials In_d, Ga_d_GW, Zn, O and H, at 450 eV, in a periodic amorphous cell of about 72 metal atoms, made self-consistent at the one k-point (¼, ¼, ¼). Each run begins with a rough one in PBEsol, which in a charged cell gives a BRMIX warning, as it starts from neutral atoms. Every run is a single point at a structure that r²SCAN relaxed in our DFT code, in a cell that a learned potential had quenched. A defect's structure is a minimum from a search about one site. It needn't be the lowest there, nor its charge the stable one. The cell has one defect for about 100 O, and a uniform background cancels any charge. Its O are matched to the perfect film's by the least movement, which also names any vacant site, and a distance from the defect is from the nearest of that site and its H. r²SCAN and LAK are meta-GGAs, and HSE06 is a screened hybrid. A shift is a core electron's binding energy, as XPS sees it, less its element's mean in the perfect cell. An initial-state shift has no hole, and is that of the depth of r²SCAN's 1s level, for the metals too. A shift with the hole comes from the cost in total energy of taking an electron from one atom's O 1s, In 3d, Ga 2p or Zn 2p shell and out of the cell, while the valence electrons relax, without spin, and the atoms and the other core electrons are held. That cost less the 1s level's depth is set against its mean over eight O, or two atoms of that metal, drawn at random from the perfect cell, and the difference is added to the initial-state shift. A defect's cell is aligned with the perfect one on the levels of the half of the atoms that lie furthest from the defect. The atoms described are any hydroxyl's O, the nearest metal to any H on metal and, where electrons are trapped, the nearby metal or pair of metals whose spheres gain most s electrons in r²SCAN. Beside an H, those must also match the metals that hold the electrons in our DFT code. If that leaves no O or no metal, the most changed one is added, which is that within 4 Å whose 1s level the defect moves most, up or down. In, Ga and Zn count as bonded to O within 2.65, 2.35 and 2.5 Å, and to H within 2.45, 2.2 and 2.25, and H to O within 1.3.", "film's_making": "The film is modelled by 7 cubic, periodic and stoichiometric cells of 153 atoms, with no surface and no hydrogen of their own. A learned potential cooled each from a melt, at 30 K/ps from 1,900 to 700 K, at no pressure. Most compositions were cooled more slowly, but those like this one then tend to crystallise. 3 more of this film's cells were dropped for beginning to crystallise. r²SCAN relaxed the cells to zero pressure, though a cube keeps a shear stress of about 1 GPa, and aged them: it put a vacancy (neutral, and +2) or a proton at each O, or a hydride beside each metal atom, relaxed, undid that and relaxed again, and kept any form that was over 0.04 eV lower with no O–O or metal–metal bond. A wider search can still find lower ones. A sputtered or ALD film isn't made so, and its structure may differ.", "known_errors": "An initial-state shift can have the wrong sign beside a defect: in our first 450 or so defects, r²SCAN's hole added 0.4 to 1.0 eV at a hydroxyl, and took 0.3 to 1.0 eV from a metal with trapped electrons, 0.2 ± 0.1 from a hydride's metal and 0.1 ± 0.2 from an O beside a vacancy. Beside a charged defect that was alone, with no free carriers, the shifts would be roughly 0.2 eV higher for each positive charge and lower for each negative one, which can be 100% of them, and that isn't added. The few drawn atoms leave the zero of the shifts with a hole unsure by about 0.04 eV, or 8% of a shift of 0.5 eV. In five defects' cells, a cutoff of 600 eV or four k-points moved r²SCAN's shifts by at most 0.01 eV, or 2% of their mean size. Between gases, such shifts were within about 5% of those of PySCF with all electrons, though each metal had only two or three gases. No larger cell was tried, and no second code has repeated a film.", "lab_check": "Against hydroxyls' measured O 1s shifts in eight crystalline hydroxides and oxyhydroxides, r²SCAN's were 14% (0.16 eV) off on average, mostly too small, which passes our bar of 25%. LAK's and HSE06's were 12% off. In amorphous InGaZnO₄, ZnGa₂O₄ and ZnAl₂O₄, seven separations of O 1s from a metal's line, less the same in that metal's own oxide, were 92% (0.23 eV) off in r²SCAN, which misses that bar, though the sources themselves scatter by 0.1 to 0.3 eV. The shifts of metal–metal bonds in GaSe and InSe had the right sign and were 33% too small, but are too few for a test. No shift at a vacancy or a hydride was checked.", "series": "XPS shifts: added H atoms in amorphous In–Zn oxide (In:Zn = 1:3)", "cell": {"name": "cell 7, site 131", "atoms_with_no_defect": "In18 Zn54 O81", "side_Å": 12.42, "film's_density_g/cm³": 6.03}, "charge": "−1", "hydrogen_is": "H on metal", "atoms_within_4_Å_of_the_defect_or_described_below,_by_their_numbers_in_this_cell,_xyz_in_Å": "H 153: 0.00 0.00 0.00; Zn 53: -1.06 -1.22 0.10; Zn 26: 0.31 1.71 0.84; In 6: 1.05 0.08 -1.95; O 115: 1.74 1.49 -0.59; O 123: -1.27 1.39 2.04; O 103: -2.33 -0.76 -1.38; O 131: -0.09 -2.84 -0.43; Zn 35: 1.27 -0.38 2.64; O 81: 2.00 -1.68 -1.40; O 151: -1.82 -1.52 1.86; O 106: 2.45 -1.09 1.43; Zn 65: 1.78 -2.56 0.33; O 107: -0.36 1.44 -2.84; O 78: -0.27 3.32 -0.09; Zn 39: 3.32 0.47 0.18; O 105: 1.45 1.63 2.62; Zn 43: -1.57 -0.14 3.25; O 138: -0.01 -1.33 -3.37; Zn 51: -1.81 0.12 -3.19; Zn 56: -0.95 3.04 -1.92; Zn 40: 0.66 -2.97 -2.30; Zn 22: -3.07 1.98 1.46; In 7: -3.73 0.74 -1.04", "about_this_form": ["This form came from a search for H on metal, which usually isn't the lowest at this charge: in r²SCAN a hydroxyl beside a metal–metal bond is often lower."], "atoms": [{"line": "O 1s of atom 78", "is": "the most changed O within 4 Å", "neighbours_(and_how_many_O_each_metal_has)": "Zn at 1.95 Å (4 O), Zn at 1.97 Å (4 O), Zn at 1.97 Å (4 O), Zn at 2.05 Å (6 O)", "from_the_defect_Å": 3.33, "in_the_perfect_film": "Zn at 1.94 Å (4 O), Zn at 2.01 Å (4 O), Zn at 2.05 Å (4 O), Zn at 2.05 Å (4 O)", "moved_from_there_Å": 0.9, "initial-state_shift_in_r²SCAN_eV": -0.42, "of_which_the_change_from_the_perfect_film_eV": -0.7, "shift_with_the_hole_eV": {"r²SCAN": -0.4, "LAK": -0.44, "HSE06": -0.46}}, {"line": "Zn 2p of atom 53", "is": "the nearest metal to an H on metal", "neighbours": "O at 1.94, 1.96 and 2.00 Å; H at 1.62 Å; nearest metal Zn at 3.11 Å", "from_the_defect_Å": 1.62, "in_the_perfect_film": "O at 1.95, 1.97, 1.98 and 2.00 Å; nearest metal Zn at 3.13 Å", "moved_from_there_Å": 0.13, "initial-state_shift_in_r²SCAN_eV": 0.36, "of_which_the_change_from_the_perfect_film_eV": 0.52, "shift_with_the_hole_eV": {"r²SCAN": 0.01, "LAK": -0.08, "HSE06": -0.01}}], "other_atoms_within_4_Å": {"columns": "the atom (and its neighbours), its distance from the defect in Å, its initial-state shift in r²SCAN, and the change in that from the perfect film, in eV", "rows": ["Zn 26 (4 O and 1 H, was 4 O) 1.93 -0.01 0.08", "In 6 (5 O and 1 H, was 5 O) 2.22 -0.20 -0.35", "O 115 (InZn3) 2.36 -0.27 -0.19", "O 123 (Zn4) 2.77 -0.26 -0.04", "O 103 (InZn3) 2.81 0.34 -0.09", "O 131 (InZn3) 2.87 -0.10 -0.05", "Zn 35 (3 O, was 4 O) 2.96 1.04 0.30", "O 81 (InZn3) 2.96 -0.60 -0.01", "O 151 (Zn4) 3.01 0.03 -0.05", "O 106 (Zn4) 3.04 0.16 -0.02", "Zn 65 (4 O) 3.14 -0.18 0.03", "O 107 (In2Zn2) 3.20 0.01 -0.14", "Zn 39 (5 O, was 4 O) 3.35 -0.31 -0.58", "O 105 (InZn3) 3.41 0.21 0.03", "Zn 43 (4 O) 3.61 0.09 -0.05", "O 138 (InZn4) 3.63 0.10 -0.05", "Zn 51 (5 O) 3.67 0.01 -0.07", "Zn 56 (4 O) 3.72 -0.31 -0.39", "Zn 40 (5 O) 3.82 -0.38 -0.02", "Zn 22 (4 O) 3.94 0.00 0.03", "In 7 (4 O) 3.95 0.14 -0.07"]}, "initial-state_shifts_in_r²SCAN_of_the_cell's_81_O": {"mean_change_from_the_perfect_film_of_the_11_within_4_Å_eV": -0.12, "greatest_eV": {"here": 0.64, "at_the_same_sites_in_the_perfect_film": 0.6}, "number_over_+0.8_eV": {"here": 0, "at_the_same_sites_in_the_perfect_film": 0}}, "rough_addition_to_the_shifts_beside_the_defect_if_it_were_alone,_with_no_background_or_free_carriers,_as_a_point_charge_in_the_film's_calculated_static_permittivity_eV": -0.2, "mean_seconds_for_one_hole_on_16_vCPUs,_with_the_last_two_starting_from_r²SCAN's_orbitals": {"the start in PBEsol": 159, "r²SCAN": 287, "LAK": 428, "HSE06": 1888}, "run_times": ["r²SCAN ground state, with core levels and field gradients, in VASP, 2 runs (153 to 154 atoms): 355 to 620 s each on 16 vCPUs (Intel Xeon).", "single points with a core hole in r²SCAN, then LAK, then HSE06, in VASP, 2 runs (154 atoms): 2,707 to 2,817 s each on 16 vCPUs (AMD EPYC).", "LAK ground state, with core levels and field gradients, in VASP (154 atoms): 566 s on 16 vCPUs (Intel Xeon).", "HSE06 ground state, with core levels and field gradients, in VASP (154 atoms): 2,252 s on 16 vCPUs (AMD EPYC)."]}